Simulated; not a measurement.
{"fragment": "Zn(N(CH3)2)", "formula": "ZnC2H6N", "face": "Mo(110)", "about": "Part of a network of reactions for the thermal atomic layer deposition of Mo on itself. The slab was cut from the crystal at rev-vdW-DF2's lattice (a = 3.149 Å), and is 6.7 Å thick, with its lowest 50% of atoms held. In rev-vdW-DF2's tests of this slab with Cl, CO and an adatom, a finer k-mesh than the energies' moved an energy of adsorption by up to 0.03 eV (1.5%), a wider cell (where the site was the same) by 0.02 eV (0.8%), and more held layers by 0.02 eV (0.9%), where the percentages are of those energies' mean size. ", "method": "Plane-wave PAW DFT. rev-vdW-DF2 made the structures and vibrations, from starts that learned potentials proposed, and r²SCAN+rVV10, optB88-vdW and RPBE are single points on those structures. optB88-vdW is close kin to rev-vdW-DF2, so their agreement shows little, and RPBE has no dispersion, so it binds large fragments too weakly. A star marks what is adsorbed. Each fragment is alone in its cell on a clean face, where a film that grows is crowded and rough. Energies are electronic, with no zero-point energy unless they say so. The slab is Mo64, with its lowest 32 atoms held, in a cell of 1.12 nm² by 25 Å, with a dipole correction. Its k-mesh is 2×2 shifted for structures and 3×3 for energies, which are extrapolated from a Gaussian smearing of 0.2 eV. Each energy had a search for lower electronic states. rev-vdW-DF2's also tested for a magnet, and the other methods have spin only where it found one. Free molecules and solids were relaxed in rev-vdW-DF2 too, in cells and meshes of their own, and each method has one cutoff for them and the slab. Atoms count as bonded within 1.22 times the sum of their covalent radii plus 0.1 Å, and hollows of different stacking aren't told apart. Wavenumbers are with the slab held still, so by the reduced mass the stretch of a bond to one of its atoms is too low, by up to about half where that atom is much the lighter.", "search": "The learned potential PET-MAD relaxed 112 starts, which were made by docking it at random sites. It then tried 64 changes to the lowest. Another learned potential relaxed 144 more starts. DFT relaxed 2 of the proposed structures.", "known_errors": ["Against 9 binding energies of H, O and small molecules on Ru, Rh and Ir, derived from measurements, the mean absolute error was 0.33 eV (29% of the mean size) in rev-vdW-DF2, 0.49 (43%) in r²SCAN+rVV10, 0.33 (29%) in optB88-vdW and 0.29 (25%) in RPBE. In rev-vdW-DF2, all of them were too strong. RPBE's error is mostly that of NH₃ and two alkanes, which it binds too weakly or not at all. In rev-vdW-DF2, 7 differences between them of over 0.2 eV (0.61 on average) were 25% off, and 100% had the right sign. So rev-vdW-DF2 missed our pass mark (0.2 eV and 25%, with differences under 50% off and 85% right in sign). Trends between faces are barely tested. No measured case had a halogen, a precursor or a large ligand, or was on Mo or a compound.", "In all 26 whole reactions that were checked against tabulated enthalpies (of metal halides, carbonyls and RuO₄), all four methods put the way from the gaseous precursor to the film too far uphill, by a mean 1.6 to 1.9 eV a molecule (47% to 57% of the mean size). Their spread doesn't show this error, and how it's shared among the steps is unknown.", "A random 75 early fragments were searched again, about three times as hard and from another seed. In rev-vdW-DF2 that found a state over 0.1 eV lower (3% of a mean formation energy) in 6 of them, by at most 0.8 eV. The larger ones among them had had about 50 to 65 starts on PET-MAD, where later ones have 112."], "first_starts_that_became_something_else_on_PET-MAD": {"Zn* + N(CH3)2*": 15}, "formation_energy_eV": {"reaction": "Zn(solid) + 2 CH4(g) + NH3(g) → Zn(N(CH3)2)* + 2.5 H2(g)", "rev-vdW-DF2": 0.7, "r²SCAN+rVV10": 0.93, "optB88-vdW": 0.6, "RPBE": 1.84, "range": "1.24 eV, 122% of their mean size (0.33 eV without RPBE)", "signs": "agree"}, "in_rev-vdW-DF2": {"bonded": "Zn to 4 Mo; N to 1 Mo", "bonds_to_the_slab_Å": {"Zn1–Mo(s)": [2.66, 2.66, 2.84, 2.94], "N6–Mo(s)": [2.19]}, "own_bonds_Å": {"Zn1–N6": 2.11, "C2–N6": 1.48, "N6–C7": 1.48}, "bader_charge_e": -0.36, "bader_charges_e": {"Zn1": 0.14, "C2": 0.3, "N6": -1.07, "C7": 0.3}, "work_function_eV": {"clean": 4.84, "with_it": 4.27}, "d_band_centre_of_the_bonded_atoms_when_clean_eV": -0.21, "largest_move_of_a_slab_atom_Å": 0.24, "wavenumbers_cm-1": "63 70 99 139 154 167 219 246 258 270 329 480 884 999 1064 1099 1103 1179 1371 1393 1406 1422 1424 1438 2863 2867 2915 2919 2963 2970", "poses_and_their_eV_above_it_on_the_structures_mesh": [["Zn to 4 Mo; N to 1 Mo", 0.0], ["Zn to 4 Mo; N to 1 Mo", 0.05]], "structure_Å": "Zn1 0.00 0.00 2.01; C2 1.32 -2.43 3.16; H3 0.46 -2.93 2.69; H4 2.17 -3.14 3.17; H5 1.06 -2.18 4.20; N6 1.68 -1.21 2.41; C7 2.72 -0.49 3.17; H8 2.93 0.49 2.71; H9 3.66 -1.07 3.19; H10 2.39 -0.33 4.22; Mo(s) -0.87 -1.43 -0.06; Mo(s) -1.71 1.21 0.09; Mo(s) 1.92 -1.36 0.24; Mo(s) 1.06 1.29 -0.06"}, "run_times": ["a search for a fragment's poses with the learned potential PET-MAD (74 atoms): 270 s on 16 vCPUs (AMD EPYC).", "relaxations with a learned potential, and not DFT (74 atoms): 26 s on one shared H100.", "rev-vdW-DF2 relaxation of a slab, 3 runs (64 to 74 atoms): 29 to 360 s each on 16 vCPUs (AMD EPYC).", "rev-vdW-DF2 single point on a slab, with a search for lower electronic states, 3 runs (64 to 74 atoms): 20 to 535 s each on 16 vCPUs (AMD EPYC).", "r²SCAN+rVV10 single point on a slab, with a search for lower electronic states, 2 runs (64 to 74 atoms): 166 to 258 s each on 16 vCPUs (AMD EPYC).", "optB88-vdW single point on a slab, with a search for lower electronic states, 2 runs (64 to 74 atoms): 41 to 87 s each on 16 vCPUs (AMD EPYC).", "RPBE single point on a slab, with a search for lower electronic states, 2 runs (64 to 74 atoms): 45 to 74 s each on 16 vCPUs (AMD EPYC).", "rev-vdW-DF2 force constants of an adsorbate by finite differences in the DFT code, 2 runs (74 atoms): 780 to 787 s each on 16 vCPUs (AMD EPYC)."]}